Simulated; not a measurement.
{"formula": "La3Ni4Cu2", "space_group": "C2/m", "property": "electric field gradients and quadrupole couplings", "method": {"name": "r²SCAN", "program": "our DFT code", "known_error": "In our tests on 74 crystals, 83 quadrupole couplings of various elements lay typically 10% from the measured ones, and within 25% four times in five, though small ones can be far off."}, "notes": ["The gradients are for atoms at rest. Vzz is the tensor's principal value of largest size. A coupling is the size of eQVzz/h, for the isotope's tabulated quadrupole moment Q (Stone, IAEA, INDC(NDS)-0833, 2021). A site's number counts its element's sites in the structure's order."], "caution": "Some of these results are doubtful; see the notes after them.", "values": {"sites": {"La1": {"Vzz_1e21_V_per_m2": -7.09, "asymmetry": 0.88, "isotope": "139La", "quadrupole_coupling_size_MHz": 35.3, "highest_NQR_line_MHz": 6.94}, "La2": {"Vzz_1e21_V_per_m2": 9.13, "asymmetry": 0.15, "isotope": "139La", "quadrupole_coupling_size_MHz": 45.5, "highest_NQR_line_MHz": 9.73}, "Ni1": {"Vzz_1e21_V_per_m2": 6.58, "asymmetry": 0.33, "isotope": "61Ni", "quadrupole_coupling_size_MHz": 25.8, "highest_NQR_line_MHz": 13.1}, "Ni2": {"Vzz_1e21_V_per_m2": 6.96, "asymmetry": 0.14, "isotope": "61Ni", "quadrupole_coupling_size_MHz": 27.3, "highest_NQR_line_MHz": 13.7}, "Cu": {"Vzz_1e21_V_per_m2": 7.03, "asymmetry": 0.5, "Vzz_axis": "at 82° to its shortest bond (to Ni)", "isotope": "63Cu", "quadrupole_coupling_size_MHz": 37.4, "highest_NQR_line_MHz": 19.4}}}, "structure": {"cell": {"a": 9.716, "b": 4.238, "c": 8.276, "beta": 100.3}, "sites": [["La", "2a", 0, 0, 0], ["La", "4i", 0.3787, 0, 0.6214], ["Ni", "4i", 0.09, 0, 0.64], ["Ni", "4i", 0.2541, 0, 0.9166], ["Cu", "4i", 0.3173, 0, 0.217]], "relaxed_in": "r²SCAN", "starting_structure": "a guess, made by putting other elements into another crystal's structure, and relaxing or resizing it with learned potentials"}, "ground_state": {"method": "r²SCAN", "program": "our DFT code", "energy_above_hull_meV_per_atom": 8, "magnetic_order": "none"}, "notes_on_the_results": {"notes": ["By Löwdin's projections, Cu's d orbitals hold 9.71 electrons, and dxy + dx²−y² − (dxz + dyz)/2 − dz² is −0.02, with z along the axis of Vzz. These counts move charge from anions to cations, so they compare only between sites with like neighbours, and to about 0.03 electron. A positive imbalance makes Vzz more positive, but uneven p orbitals, which aren't counted, often outweigh it.", "The gradient at Ni1 and Ni2 is less sure than the known error says. In our repeats of gradients over 0.3 × 10²¹ V/m² that passed our other checks, our DFT code's and VASP's sizes differed by over a quarter at 17 of 48 sites of Ni and 12 of 44 of Ir, against 4% of all others.", "At La1, La2, Ni1 and Ni2, a coarser mesh of k-points may change the gradient by up to a quarter, or by 0.04 × 10²¹ V/m² where it is small.", "Where the asymmetry is near 1, Vzz's sign and axis say little.", "The remaining notes are on the crystal's structure and ground state.", "Learned potentials relaxed some other structures of this formula and put them higher, and DFT didn't calculate them, so one may still be lower."]}, "run_times": {"this_property": ["Our DFT code, r²SCAN single point with electric field gradients, 2 runs (9 atoms): 39 s (1,296 k-points) and 52 s (2,400 k-points) on 16 vCPUs (AMD EPYC).", "Our DFT code, r²SCAN single point (9 atoms, 576 k-points): 29 s on 16 vCPUs (AMD EPYC).", "Together these used 32 vCPU-minutes."]}}